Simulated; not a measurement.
{"formula": "BaCaFeSe3", "space_group": "Cmcm", "property": "magnetic ground state among collinear orders", "method": {"name": "r²SCAN+rVV10", "program": "dft", "known_error": "On insulators without a U in our tests, it told rightly whether a magnet has a net moment or is an antiferromagnet in 124 of 135, missed measured ordered moments by 0.4 μB on average, and gave an order to 9 of 22 that really have none. Its competing phases and elements may have used any of our builds. Put on one zero, their energies agreed within 0.13 meV per atom in nine of ten, but about one magnetic run in fifty ended in another state."}, "notes": ["The moments are spins alone, and a site's is that within a sphere whose radius is about 0.4 of its atom's shortest bond.", "A label such as Se1 counts that element's sites, in the structure's order.", "r²SCAN's large moments can open a gap in a chalcogenide or pnictide of Fe, Co or Ni that is really a metal, as FeSe is, though a real gap may also be over twice as wide."], "caution": "Some of these results are doubtful; see the notes after them.", "values": {"magnetic_order": "antiferromagnetic", "kind_of_order_is_decided_in_this_method": true, "net_moment_μB_per_formula_unit": 0.0, "site_moments_μB": {"Fe": [3.28, -3.28], "Se1": [0.06, -0.06], "Se2": [0.06, -0.06]}, "list_of_orders": [{"order": "the ground state's order (spins opposed in none of the Fe–Fe pairs at 4.27 Å, all at 5.58 Å and none at 7.23 Å)", "energy_meV_per_magnetic_atom": -30}, {"order": "spins opposed in all of the Fe–Fe pairs at 4.27 Å, none at 5.58 Å and half at 7.23 Å", "energy_meV_per_magnetic_atom": -27}, {"order": "spins opposed in all of the Fe–Fe pairs at 4.27 Å, half at 5.58 Å and half at 7.23 Å", "energy_meV_per_magnetic_atom": -23}, {"order": "spins opposed in none of the Fe–Fe pairs at 4.27 Å, all at 5.58 Å and all at 7.23 Å", "energy_meV_per_magnetic_atom": -22}, {"order": "parallel spins", "energy_meV_per_magnetic_atom": 0}]}, "structure": {"cell": {"a": 4.272, "b": 13.81, "c": 10.954}, "sites": [["Ba", "4c", 0, 0.2597, 0.25], ["Ca", "4a", 0, 0, 0], ["Fe", "4c", 0, 0.5378, 0.25], ["Se", "4c", 0, 0.9368, 0.25], ["Se", "8f", 0, 0.3622, 0.5688]], "relaxed_in": "r²SCAN+rVV10", "starting_structure": "a calculated one from the Open Quantum Materials Database"}, "ground_state": {"method": "r²SCAN+rVV10", "program": "dft", "energy_above_hull_meV_per_atom": 54}, "notes_on_the_results": {"notes": ["By their coarse meshes of k-points, the list's energies can be several meV off.", "Spins are parallel out to 4.27 Å, and opposed in all of the Fe–Fe pairs at 5.58 Å and in all at 7.02 Å. The spins form alternating (001) layers, 5.5 Å apart.", "This is the lowest state found from ten collinear starts. The list's distances and energies, per Fe, are from rougher runs with fewer k-points, on the structure relaxed from parallel spins. With the full k-points, and relaxed only where that promised a gain, this state lies 30 meV per Fe below parallel spins. Relaxing this order promised next to no gain, so its structure is the one to which the parallel start relaxed. The list leaves out further states, from −17.6 up."]}}